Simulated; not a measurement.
{"formula": "SrLaS2F", "space_group": "P4/nmm", "property": "effective masses", "method": {"name": "r²SCAN without spin–orbit coupling or phonons, as the bare bands' conductivity masses, averaged over each edge's carriers at 300 K", "program": "The DFT code and BoltzTraP2 26.3.1", "known_error": "In our tests against HSE06 with spin–orbit coupling, r²SCAN's mean masses were 8% off for the electrons of 12 semiconductors and 13% off for the holes of nine, which were mostly too light."}, "notes": ["A carrier's mass is the harmonic mean over directions.", "The distance to the next band is the least at one k-point, among the states within 0.1 eV of the edge.", "Spin–orbit coupling splits a degenerate valence top, and can make the holes' density-of-states mass lighter.", "Values are capped at 50 mₑ. A heavier mass is only rough, and the interpolation's noise can make it far too light."], "values": {"electron_mass_mₑ": 0.5, "electron_masses_by_direction_mₑ": {"in the ab plane": 0.33, "along c": "over 50"}, "electron_density_of_states_mass_mₑ": 0.98, "effective_density_of_conduction_states_at_300_K_per_cm3": 2.4e+19, "conduction_bottom_at": "Γ", "distance_to_the_next_conduction_band_eV": 0.53, "hole_mass_mₑ": 1.9, "hole_masses_by_direction_mₑ": {"in the ab plane": 1.2, "along c": "over 50"}, "hole_density_of_states_mass_mₑ": 9.8, "effective_density_of_valence_states_at_300_K_per_cm3": 7.7e+20, "valence_top_at": "Z", "distance_to_the_next_valence_band_eV": 0.0}, "structure": {"origin_choice": 2, "cell": {"a": 4.125, "c": 14.277}, "sites": [["Sr", "2c", 0.25, 0.25, 0.0972], ["La", "2c", 0.25, 0.25, 0.6278], ["S", "2c", 0.25, 0.25, 0.4072], ["S", "2c", 0.25, 0.25, 0.8104], ["F", "2a", 0.75, 0.25, 0]], "relaxed_in": "r²SCAN", "starting_structure": "a calculated one from the Alexandria database"}, "ground_state": {"method": "r²SCAN", "program": "dft", "energy_above_hull_meV_per_atom": 122, "magnetic_order": "none"}, "notes_on_the_results": {"notes": ["The conduction band comes within 0.02 eV of its bottom at Z too.", "Electrons, whose edge lies at Γ: 0.33 mₑ in the ab plane and 18000 along c, with a harmonic mean of 0.50. Their band comes within 0.02 eV of that edge at Z, where the gap counts as direct. Their density-of-states mass, with all bands and valleys, is 0.98 mₑ. At the edge's own wavevector, the next band lies 0.55 eV higher. Among the states within 0.1 eV of the edge, that vertical distance falls to about 0.53 eV.", "Holes, whose edge lies at Z: 1.24 mₑ in the ab plane and 230 along c, with a harmonic mean of 1.86. Their density-of-states mass, with all bands and valleys, is 9.77 mₑ. Two bands meet at the edge, to within 5 meV.", "The remaining notes are on the crystal's structure and ground state.", "At its size, the gap in r²SCAN is typically 20 to 40% too narrow, by our tests, and can be under half the real one."]}, "run_times": {"this_property": ["r²SCAN single point with band energies, 2 runs (10 atoms, 128 k-points): 9 s (bands at 1 k-point) and 15 s (bands at 30 k-points) on 4 vCPUs (AMD EPYC).", "r²SCAN single point with band energies, 5 runs (10 atoms, 128 k-points): from 10 s (bands at 114 k-points) to 13 s (bands at 320 k-points) on 16 vCPUs (AMD EPYC), summing to 55 s.", "BoltzTraP2, band interpolation and Boltzmann transport (10 atoms, 6 bands, 593 irreducible k-points): 13 s on 4 vCPUs (AMD EPYC).", "Together these used 17 vCPU-minutes."]}}